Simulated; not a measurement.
{"formula": "MgMn3O7", "space_group": "R-3", "property": "lattice thermal conductivity", "of": {"temperature_K": 300}, "method": {"name": "the phonons' Boltzmann equation with three-phonon, four-phonon and isotope scattering but none by spins, and wave-like tunnelling between branches, on forces from r²SCAN+U", "program": "The DFT code, phono3py 4.13 and FourPhonon 1.3, with our own scripts for the force constants", "known_error": "In our test of r²SCAN near 300 K on 44 crystals that are bonded in three dimensions, it lay typically 13% above single crystals' measured values and 50% above polycrystals', and one in ten was off by a factor of 2. None of those was a metal or a magnet, or held hydrogen."}, "notes": ["The conductivity is a mean over directions, for the perfect lattice as it is at 0 K, whether or not that survives to this temperature.", "The force constants were fitted to the forces in 64 randomly displaced supercells, with Born charges found by perturbation theory with PBEsol+U, on the crystal as relaxed in that, with a U of 3.9 eV on Mn.", "The forces are those of the ferromagnetic state that was calculated, at 0 K. Heat that the spins carry is left out, and so is their scattering of phonons. That scattering would lower the lattice's part, above all where the spins are disordered. In our test at 300 K, MnF₂, MnO and MnTe, and NiO and Fe₂O₃ with a U, came out at 0.7 to 1.4 times their measured conductivities, but Cr₂O₃ at 3.4 times.", "The strongest bonds set the cubic forces' share, which says little of a loosely held atom.", "The carriers' medians are weighted by the heat that each mode carries, and that of the free path needn't be the product of the other two. These medians follow whichever modes still carry the heat, so more scattering can raise them.", "The carriers' speed along a direction is only its part that way, and the figures that name no direction are of the mean.", "Branches are counted from the lowest at each wavevector.", "The phonons' mesh has 225 wavevectors, and a listed mode's share of the heat is that of all its equivalent wavevectors together. The modes nearest Γ also stand for the longer waves that the mesh misses, so their shares, and those of the lowest frequencies, depend on the mesh.", "Tunnelling between branches is in the conductivity, and is left out of the shares of the heat and of the medians.", "The grains' walls are taken to scatter every phonon. The values by axis within one grain include tunnelling.", "The crystal is taken as perfectly ordered, and any mixing of its elements on one kind of site, as in a solid solution, would usually lower the conductivity, and greatly if their masses differ widely.", "An element's sites are numbered in the order in which the structure lists them.", "The heat capacity and the diffusivity too are the vibrations' alone.", "Wavevectors q are in the reciprocal axes of the conventional cell.", "The remaining notes are on the crystal's structure and ground state.", "In our tests on oxides, the gap in r²SCAN with a U missed measured ones by 0.5 eV on average, and was about as often too wide as too narrow.", "r²SCAN+U can choose the wrong magnetic order, or give one to a crystal that really has none."], "values": {"conductivity_W_per_m_K": 36, "conductivity_by_axis_W_per_m_K": {"a": 48, "b": 48, "c": 11}, "isotopically_pure_conductivity_W_per_m_K": 36, "conductivity_in_100_nm_grains_W_per_m_K": 15, "conductivity_by_axis_within_one_100_nm_grain_W_per_m_K": {"a": 21, "b": 21, "c": 4.2}, "frequency_below_which_heat_is_carried_in_100_nm_grains_cm-1": {"50%": 96, "90%": 253}, "percent_of_heat_by_the_lowest_three_branches_in_100_nm_grains": 64, "lattice_thermal_diffusivity_mm2_per_s": 13, "isochoric_heat_capacity_MJ_per_m3_K": 2.64, "heat_carriers": {"median_free_path_nm": 150, "median_speed_km_per_s": 4.7, "median_lifetime_ps": 28, "percent_of_heat_capacity_that_carries_half_the_heat": 1.2}, "heat_carriers_along_the_best_direction": {"median_speed_km_per_s": 4.1, "median_lifetime_ps": 27, "percent_of_heat_capacity_that_carries_half_the_heat": 0.75}, "heat_carriers_along_the_worst_direction": {"median_speed_km_per_s": 3.7, "median_lifetime_ps": 62, "percent_of_heat_capacity_that_carries_half_the_heat": 0.14}, "frequency_below_which_heat_is_carried_cm-1": {"50%": 89, "90%": 170}, "percent_of_heat_by_frequency_cm-1": {"0 to 25": 3, "25 to 50": 7, "50 to 75": 27, "75 to 100": 36, "100 to 125": 7, "125 to 150": 6, "150 to 175": 4, "175 to 200": 3, "200 to 225": 1, "225 to 250": 1, "over 250": 5}, "percent_of_heat_by_branch": {"1": 26, "2": 30, "3": 25, "4": 3, "5": 4, "6": 3, "7 to 66": 9}, "modes_that_carry_the_most_heat": [{"branch": 3, "at": "q = (1/5, 0, 0)", "equivalent_wavevectors": 6, "frequency_cm-1": 88, "speed_km_per_s": 8.3, "lifetime_ps": 38, "percent_of_heat": 6.7}, {"branch": 2, "at": "q = (1/5, 0, 0)", "equivalent_wavevectors": 6, "frequency_cm-1": 54, "speed_km_per_s": 5.2, "lifetime_ps": 77, "percent_of_heat": 5.4}, {"branch": 3, "at": "q = (1/5, 0, 1/3)", "equivalent_wavevectors": 6, "frequency_cm-1": 90, "speed_km_per_s": 8.1, "lifetime_ps": 32, "percent_of_heat": 4.4}, {"branch": 3, "at": "q = (0, 1/5, 1/3)", "equivalent_wavevectors": 6, "frequency_cm-1": 89, "speed_km_per_s": 8.1, "lifetime_ps": 30, "percent_of_heat": 4.1}, {"branch": 2, "at": "q = (0, 1/5, 1/3)", "equivalent_wavevectors": 6, "frequency_cm-1": 55, "speed_km_per_s": 5.1, "lifetime_ps": 67, "percent_of_heat": 3.6}, {"branch": 2, "at": "q = (1/5, 0, 1/3)", "equivalent_wavevectors": 6, "frequency_cm-1": 54, "speed_km_per_s": 5.1, "lifetime_ps": 61, "percent_of_heat": 3.4}, {"branch": 1, "at": "q = (1/5, 0, 0)", "equivalent_wavevectors": 6, "frequency_cm-1": 18, "speed_km_per_s": 2.6, "lifetime_ps": 120, "percent_of_heat": 2.4}, {"branch": 1, "at": "q = (1/5, 0, 1/3)", "equivalent_wavevectors": 6, "frequency_cm-1": 38, "speed_km_per_s": 3.8, "lifetime_ps": 68, "percent_of_heat": 2.1}], "heat_capacity_weighted_anharmonic_linewidth_percent_of_frequency": 0.61, "cubic_forces_at_classical_thermal_displacements_percent_of_harmonic": 13, "four_phonon_percent_of_heat_carrying_phonons_scattering": 3, "tunnelling_percent_of_conductivity": 1}, "structure": {"cell": {"a": 7.538, "c": 14.556}, "sites": [["Mg", "6c", 0, 0, 0.1299], ["Mn", "18f", 0.0502, 0.2449, 0.6649], ["O", "6c", 0, 0, 0.2664], ["O", "18f", 0.045, 0.2391, 0.3996], ["O", "18f", 0.0537, 0.258, 0.9291]], "relaxed_in": "r²SCAN+U (U = 1.7 eV on Mn)", "starting_structure": "a guess, made by putting other elements into another crystal's structure, and relaxing or resizing it with learned potentials"}, "ground_state": {"method": "r²SCAN+U", "program": "dft", "energy_above_hull_meV_per_atom": 33, "magnetic_order": "ferromagnetic"}, "notes_on_the_results": {"notes": ["The conductivity would be 3% higher without four-phonon scattering, and 3% lower in the relaxation-time approximation.", "Our own correction for the longest sound waves, which phono3py's mesh samples poorly, gives 15% of the conductivity.", "By the fitted force constants, the lowest optical mode at Γ is 162 cm⁻¹, with 58% of its kinetic energy on Mn, 31% on O (20% on O3) and 11% on Mg; and the lowest mode of the waves that double the cell, at q = (0, 0, 3/2), is 27 cm⁻¹, moving the atoms mostly perpendicular to c, with 55% of its kinetic energy on Mn and 37% on O (16% on O2 and 16% on O3). Under 40 cm⁻¹ the fit can be off by tens of cm⁻¹, and can hide a weak instability. A mode can be low because its atoms are heavy, so these shares needn't show which atom is held most loosely.", "A separate calculation of its harmonic spectrum, by frozen waves, found no imaginary mode at its own wavevectors."]}, "run_times": {"this_property": ["Drawing of randomly displaced supercells: 3 s on 4 vCPUs (AMD EPYC).", "r²SCAN+U single point, 68 runs (spin-polarised): from 10 s (88 atoms, 2 k-points) to 65 s (110 atoms, 9 k-points) on 16 vCPUs (AMD EPYC), summing to 29 min.", "PBEsol+U single point (22 atoms, 50 k-points, spin-polarised): 11 s on 4 vCPUs (AMD EPYC).", "PBEsol+U single point (22 atoms, 162 k-points, spin-polarised): 10 s on 16 vCPUs (AMD EPYC).", "PBEsol+U relaxation (22 atoms, 50 k-points, spin-polarised, 5 steps): 9 s on 16 vCPUs (AMD EPYC).", "PBEsol+U single point with band energies, 3 runs (22 atoms, 162 k-points, spin-polarised): from 14 s (bands at 30 k-points) to 21 s (bands at 83 k-points) on 16 vCPUs (AMD EPYC), summing to 54 s.", "PBEsol+U DFPT permittivity and Born charges with their ground state (22 atoms, 4×4×4 k-mesh, further k-points of its own for the field's response, spin-polarised): 40 s on 16 vCPUs (AMD EPYC).", "phono3py and FourPhonon, phonon Boltzmann transport with three-phonon scattering and randomly sampled four-phonon processes, after a fit of force constants to given forces (22 atoms, 225 three-phonon q-points): 6.3 min on 16 vCPUs (Intel Xeon).", "Together these used 10 vCPU-hours."]}}